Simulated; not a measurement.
{"material": "amorphous Ti₀.₉Sc₀.₁O₁.₉₅ on 4H-SiC", "family": "amorphous insulators on GaN and silicon carbide", "design": {"channel": "4H-SiC", "host": "Ti", "guest": "Sc", "share": 0.1, "nitrogen": 0}, "what": "one cell of amorphous Ti₀.₉Sc₀.₁O₁.₉₅", "formula": "Sc4Ti32O70", "method": "Quenched from the melt with the learned potential PET-MAD, which also gave the vibrations, and relaxed with its cell in r²SCAN (our DFT code). The gap with vibrations is from one snapshot, so its difference from the gap at rest is noisy. A gap is at Γ. It passes over one filled level for every 20 anions, and up to as many empty ones that are spread over fewer than ten atoms. The number of empty levels that are passed over is 1 in r²SCAN, 0 in HSE06, and in dielectric-dependent PBE0 0 at rest and 2 in the snapshot. So those four gaps may not all end on the same level. With no empty level passed over in each, and the same filled ones, the gaps would be 3.25, 4.46, 4.94 and 4.58 eV. Our DFT code is version 0.2.0, and VASP is version 6.6.1, in our patched build r10. PET-MAD gives forces in two ways, as the gradient of its energy and by a quicker direct prediction, which needn't agree with it. This cell was quenched with the gradient, and the glasses in the method's own check against measurements with the direct forces. The optical permittivity is from r²SCAN in VASP.", "check_against_measurements": {"summary": "Barriers for holes were compared with 18 photoemission values from three groups, mostly of simple oxides on GaN. A change of insulator within one group's values was 0.63 eV off, against 1.03 eV for predicting no change, but among the metal oxides alone it was hardly better than predicting no change. Barriers for electrons failed the same check (1.6 eV off, no better than no change), and oxynitrides, the interface's own dipole and the other properties are unchecked.", "properties": {"barrier for holes": {"bar": "missed, with an error in a change of 0.63 eV, where 0.5 was allowed and predicting no change gives 1.03", "least_change_taken_as_resolved": "0.65 eV"}}, "failed": {"barrier for electrons": "an error in a change of 1.63 eV, against a bar of 0.50 and 1.60 for predicting no change"}}, "known_limit": "Against 12 measured cases on GaN and SiC, ten of this method's conduction edges were within about 0.8 eV, as often high as low. MgO's was about 3 eV too low, and that of an oxide of Al and Ti 1.5 eV too high. So a change in the barrier for electrons between insulators was no better than predicting none.", "caveats": ["By our own rule, a cell is partly crystallised if its cations' strongest Bragg peak is over half a perfect crystal's. Glassy ones have 0.15 to 0.4 of it, and some lie between.", "The hybrid's gaps of these glasses can miss those of real films by about 2 eV either way. Silica's is 9.9 eV against a measured 8.9 (Afanas'ev and Stesmans, 2000), and MgO's barriers on GaN are 2.3 eV for holes and 0.1 for electrons, against a measured 1.2 and 2.8 (Supardan and colleagues, 2019)."], "quench_ps": 13.8, "partly_crystallised": false, "density_g_cm3": 3.399, "optical_permittivity_zz": 4.551, "gap_ev": {"r2scan": 3.39, "hse06": 4.462, "dielectric_dependent_pbe0": 4.935, "dielectric_dependent_pbe0_with_vibrations": 4.883}, "cations": {"Sc": {"anions_around": 6.5, "median_bond_angstrom": 2.145}, "Ti": {"anions_around": 5.219, "median_bond_angstrom": 1.904}}, "largest_force_left_ev_angstrom": 0.053, "structure_from_learned_potential": {"lattice_angstrom": [[11.178, 0.0, 0.0], [0.0, 11.178, 0.0], [0.0, 0.0, 11.178]], "sites_fractional": [["O", 0.3811, 0.3222, 0.2405], ["O", 0.5507, 0.9894, 0.8121], ["O", 0.4262, 0.1276, 0.1097], ["O", 0.8601, 0.8179, 0.7605], ["O", 0.8997, 0.5581, 0.6465], ["O", 0.1456, 0.465, 0.5845], ["Ti", 0.6798, 0.564, 0.954], ["Ti", 0.0689, 0.6232, 0.2423], ["Ti", 0.6495, 0.8307, 0.5123], ["Ti", 0.0498, 0.5351, 0.6947], ["Ti", 0.4543, 0.0534, 0.9615], ["Ti", 0.1465, 0.0962, 0.6538], ["Ti", 0.6171, 0.0928, 0.4351], ["O", 0.991, 0.9787, 0.914], ["O", 0.5224, 0.9289, 0.0526], ["O", 0.4788, 0.437, 0.5273], ["Ti", 0.3267, 0.4538, 0.6046], ["O", 0.0276, 0.4969, 0.3421], ["O", 0.6419, 0.5805, 0.6202], ["Ti", 0.695, 0.2613, 0.2132], ["O", 0.6183, 0.7841, 0.1851], ["O", 0.5684, 0.7072, 0.4368], ["Ti", 0.4688, 0.367, 0.8562], ["Sc", 0.853, 0.0819, 0.9969], ["O", 0.9378, 0.3338, 0.4629], ["O", 0.3923, 0.3853, 0.0043], ["O", 0.0291, 0.9815, 0.667], ["O", 0.1645, 0.8496, 0.8651], ["O", 0.7612, 0.4309, 0.9286], ["Ti", 0.01, 0.8702, 0.7799], ["Ti", 0.4296, 0.9702, 0.6661], ["Ti", 0.7874, 0.2991, 0.8305], ["O", 0.7945, 0.7517, 0.5253], ["Ti", 0.7808, 0.6693, 0.6638], ["O", 0.5775, 0.0243, 0.2806], ["O", 0.7979, 0.8935, 0.2345], ["O", 0.3459, 0.6037, 0.6623], ["O", 0.5197, 0.4802, 0.3196], ["Ti", 0.7959, 0.2766, 0.5331], ["O", 0.6025, 0.3519, 0.1239], ["O", 0.2812, 0.6172, 0.8967], ["O", 0.733, 0.4147, 0.4755], ["O", 0.0555, 0.4303, 0.8196], ["Ti", 0.077, 0.2894, 0.9017], ["O", 0.1215, 0.2032, 0.5346], ["O", 0.3048, 0.0205, 0.924], ["O", 0.0962, 0.6967, 0.7186], ["Sc", 0.5145, 0.66, 0.7397], ["O", 0.537, 0.5161, 0.8543], ["O", 0.2832, 0.3618, 0.4516], ["Sc", 0.6888, 0.8521, 0.8486], ["O", 0.3593, 0.9147, 0.301], ["O", 0.3437, 0.7635, 0.0968], ["Ti", 0.1487, 0.9905, 0.9795], ["O", 0.55, 0.7471, 0.912], ["O", 0.1451, 0.9271, 0.1303], ["O", 0.0998, 0.5946, 0.0849], ["O", 0.8252, 0.3644, 0.2351], ["O", 0.7103, 0.1223, 0.1182], ["O", 0.749, 0.5856, 0.3352], ["Ti", 0.5924, 0.1542, 0.749], ["O", 0.3167, 0.5316, 0.1627], ["O", 0.7741, 0.6364, 0.0776], ["O", 0.0926, 0.2631, 0.2914], ["O", 0.2507, 0.1157, 0.2446], ["O", 0.7902, 0.1597, 0.3809], ["Ti", 0.4407, 0.3285, 0.3921], ["Ti", 0.234, 0.5228, 0.0284], ["Ti", 0.1119, 0.3326, 0.439], ["Ti", 0.4713, 0.4564, 0.1586], ["O", 0.6009, 0.2567, 0.35], ["O", 0.4342, 0.1508, 0.4168], ["Ti", 0.4062, 0.0682, 0.2753], ["Ti", 0.2517, 0.7278, 0.7857], ["O", 0.0209, 0.0196, 0.3622], ["Ti", 0.8634, 0.4535, 0.3581], ["O", 0.183, 0.7217, 0.3034], ["Ti", 0.0825, 0.1095, 0.234], ["O", 0.6237, 0.3179, 0.7702], ["O", 0.9375, 0.7093, 0.2451], ["O", 0.629, 0.8011, 0.6768], ["Ti", 0.5024, 0.7518, 0.0675], ["O", 0.7434, 0.1381, 0.8486], ["O", 0.1683, 0.3662, 0.0194], ["Ti", 0.6641, 0.9535, 0.1437], ["O", 0.6725, 0.1649, 0.5849], ["O", 0.453, 0.133, 0.6711], ["O", 0.353, 0.3705, 0.7421], ["O", 0.9269, 0.0886, 0.1741], ["O", 0.543, 0.5853, 0.0798], ["O", 0.753, 0.9284, 0.998], ["O", 0.4938, 0.199, 0.8941], ["Ti", 0.6082, 0.5498, 0.4512], ["O", 0.1408, 0.1801, 0.796], ["O", 0.8543, 0.3008, 0.683], ["O", 0.526, 0.9581, 0.531], ["Ti", 0.2553, 0.8318, 0.2129], ["Ti", 0.8647, 0.0178, 0.327], ["Sc", 0.2849, 0.2469, 0.1085], ["O", 0.9232, 0.2477, 0.935], ["O", 0.3862, 0.8126, 0.739], ["O", 0.1296, 0.145, 0.0452], ["O", 0.2725, 0.9989, 0.6299], ["O", 0.7317, 0.6569, 0.8312], ["O", 0.7338, 0.9624, 0.4459], ["Ti", 0.7745, 0.7077, 0.2171]]}, "structure_after_r2scan": {"lattice_angstrom": [[11.26, 0.085, -0.011], [0.085, 11.213, 0.021], [-0.011, 0.021, 10.956]], "sites_fractional": [["O", 0.3812, 0.3222, 0.2395], ["O", 0.5521, 0.9891, 0.8107], ["O", 0.4243, 0.1255, 0.1116], ["O", 0.8591, 0.8175, 0.7569], ["O", 0.9011, 0.558, 0.638], ["O", 0.1445, 0.467, 0.583], ["Ti", 0.6788, 0.5657, 0.9549], ["Ti", 0.0723, 0.6224, 0.245], ["Ti", 0.6459, 0.8302, 0.5072], ["Ti", 0.0485, 0.5367, 0.6943], ["Ti", 0.454, 0.053, 0.9612], ["Ti", 0.1436, 0.0946, 0.6526], ["Ti", 0.6192, 0.0929, 0.4378], ["O", 0.9912, 0.9779, 0.913], ["O", 0.5239, 0.9282, 0.0529], ["O", 0.4771, 0.4377, 0.5299], ["Ti", 0.3254, 0.4561, 0.6032], ["O", 0.0319, 0.4926, 0.3415], ["O", 0.6443, 0.5787, 0.6203], ["Ti", 0.6954, 0.264, 0.2107], ["O", 0.6195, 0.7857, 0.191], ["O", 0.5628, 0.7057, 0.4367], ["Ti", 0.4696, 0.3686, 0.8557], ["Sc", 0.8533, 0.0798, 0.9962], ["O", 0.9386, 0.3354, 0.4634], ["O", 0.3899, 0.387, 0.0041], ["O", 0.0289, 0.9789, 0.6622], ["O", 0.1654, 0.8528, 0.8599], ["O", 0.7601, 0.4318, 0.9299], ["Ti", 0.009, 0.8691, 0.7779], ["Ti", 0.4289, 0.9738, 0.6665], ["Ti", 0.7851, 0.2993, 0.8323], ["O", 0.7904, 0.7493, 0.5163], ["Ti", 0.782, 0.6695, 0.6604], ["O", 0.5761, 0.0235, 0.281], ["O", 0.8, 0.892, 0.236], ["O", 0.3437, 0.6067, 0.6604], ["O", 0.5208, 0.4758, 0.319], ["Ti", 0.7976, 0.2766, 0.5306], ["O", 0.6013, 0.3513, 0.1172], ["O", 0.2798, 0.6201, 0.8962], ["O", 0.7331, 0.4135, 0.4725], ["O", 0.0528, 0.4298, 0.8206], ["Ti", 0.0732, 0.2879, 0.9046], ["O", 0.1212, 0.2047, 0.5338], ["O", 0.3058, 0.0215, 0.9215], ["O", 0.0947, 0.6963, 0.7181], ["Sc", 0.5136, 0.6608, 0.7373], ["O", 0.5364, 0.5175, 0.8533], ["O", 0.2834, 0.3623, 0.4514], ["Sc", 0.6906, 0.8501, 0.8473], ["O", 0.3601, 0.9127, 0.3089], ["O", 0.3472, 0.7653, 0.0996], ["Ti", 0.15, 0.9909, 0.9763], ["O", 0.5538, 0.745, 0.912], ["O", 0.149, 0.927, 0.13], ["O", 0.0992, 0.595, 0.0841], ["O", 0.8258, 0.3652, 0.2336], ["O", 0.7125, 0.1211, 0.1219], ["O", 0.7463, 0.5843, 0.3346], ["Ti", 0.5928, 0.1551, 0.7497], ["O", 0.316, 0.5344, 0.1625], ["O", 0.7734, 0.6401, 0.0776], ["O", 0.0933, 0.2643, 0.288], ["O", 0.2509, 0.1139, 0.248], ["O", 0.7926, 0.1596, 0.3834], ["Ti", 0.4424, 0.328, 0.3937], ["Ti", 0.2328, 0.5213, 0.0265], ["Ti", 0.1126, 0.3362, 0.438], ["Ti", 0.4687, 0.4556, 0.1565], ["O", 0.6017, 0.2549, 0.3483], ["O", 0.4358, 0.1524, 0.4201], ["Ti", 0.4059, 0.0656, 0.2801], ["Ti", 0.2525, 0.7286, 0.7802], ["O", 0.0219, 0.0206, 0.3669], ["Ti", 0.8654, 0.4555, 0.3564], ["O", 0.1843, 0.7206, 0.3075], ["Ti", 0.0839, 0.1104, 0.2355], ["O", 0.6219, 0.3189, 0.7706], ["O", 0.9382, 0.7039, 0.251], ["O", 0.6298, 0.7989, 0.674], ["Ti", 0.5049, 0.7522, 0.0708], ["O", 0.7415, 0.1387, 0.8502], ["O", 0.1683, 0.365, 0.0202], ["Ti", 0.6645, 0.9527, 0.1457], ["O", 0.671, 0.168, 0.5861], ["O", 0.4515, 0.1344, 0.6724], ["O", 0.3504, 0.3724, 0.7432], ["O", 0.9295, 0.0852, 0.1742], ["O", 0.543, 0.5859, 0.083], ["O", 0.7537, 0.9289, 0.9976], ["O", 0.4933, 0.1998, 0.8958], ["Ti", 0.6082, 0.5491, 0.4507], ["O", 0.1356, 0.1756, 0.7982], ["O", 0.8544, 0.2992, 0.6846], ["O", 0.5264, 0.9601, 0.5302], ["Ti", 0.2576, 0.8311, 0.2181], ["Ti", 0.8675, 0.0184, 0.327], ["Sc", 0.2833, 0.2448, 0.1096], ["O", 0.9205, 0.247, 0.938], ["O", 0.3874, 0.813, 0.7383], ["O", 0.1282, 0.145, 0.0463], ["O", 0.2718, 0.0011, 0.6285], ["O", 0.7346, 0.6557, 0.8302], ["O", 0.7332, 0.9636, 0.4478], ["Ti", 0.7761, 0.7093, 0.2203]]}, "run_times": ["r²SCAN and HSE06 on the channel's crystal in our DFT code (8 atoms): 8 s on 16 vCPUs (Intel Xeon).", "melt and quench of the insulator on the channel with PET-MAD, 10 runs (283 atoms): 790 to 1,764 s each on 16 vCPUs (AMD EPYC, Intel Xeon).", "r²SCAN relaxation of the stack in our DFT code, 10 runs (379 atoms): 223 to 620 s each on 16 vCPUs (AMD EPYC, Intel Xeon).", "melt, quench and vibrations of the glass with PET-MAD, on its energy's gradient, 6 runs (106 atoms): 3,785 to 3,989 s each on 4 vCPUs (AMD EPYC).", "r²SCAN relaxation of the glass in our DFT code, 6 runs (106 atoms): 157 to 917 s each on 16 vCPUs (AMD EPYC, Intel Xeon).", "levels of the glass in our DFT code, once with HSE06 and twice with dielectric-dependent PBE0, 6 runs (106 atoms): 268 to 999 s each on 16 vCPUs (AMD EPYC, Intel Xeon)."]}